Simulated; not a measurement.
{"formula": "BaCaCuGeSi2", "space_group": "Fmmm", "property": "optical response and colour of a metal", "method": {"name": "r²SCAN", "program": "dft", "known_error": "In our tests on 21 metals, its reflectance near 633 nm missed the measured one by 4 percentage points in the median, but by 19 to 28 in copper, TiN and AuAl₂, and in an earlier test by 38 in VN."}, "notes": ["The spectrum is that of independent particles, without local fields or spin–orbit coupling. The free electrons' damping isn't calculated, but taken as 0.1 eV. The transitions between bands are smeared by 0.1 eV, and their lifetimes, which would smooth peaks and dips, are left out.", "A reflectance is a flat surface's at normal incidence, and the colour is that of its mirror reflection in daylight. They and ε are means over polarisations. The film is free-standing and has that mean ε, and the sunlight is AM1.5G. The sphere is far smaller than the wavelength, and a value for a range is a mean over photon energy. The dip is the lowest clear local minimum from 390 to 750 nm, and its place is only rough.", "The lowest plasmon is taken as the first energy at which ε₁ rises through zero with an ε₂ under 2, or under 5 if that zero is sharp. The strongest peak of energy loss can lie far higher. Over 8 eV ε₁ often grazes zero, so the plasmon can be many eV wide, and another zero could have counted. Its energy hasn't been tested against measurement."], "values": {"unscreened_plasma_energy_of_free_electrons_eV": 1.59, "least_unscreened_plasma_energy_over_polarisations_eV": 0.97, "polarisation_of_plasmon_and_onset": "along a", "lowest_plasmon_eV": 12.11, "interband_onset_eV": null, "reflectance_percent": {"450 nm": 42, "550 nm": 43, "633 nm": 41, "650 nm": 41}, "permittivity_at_633_nm": {"ε1": 11, "ε2": 15}, "dip_in_reflectance": {"wavelength_nm": 430, "reflectance_percent": 41}, "interband_ε2": {"0.5 eV": 8.5, "0.75 eV": 8.5, "1 eV": 16, "1.25 eV": 13, "1.5 eV": 13, "2 eV": 14, "3 eV": 13, "5 eV": 6.7}, "colour_CIELAB": {"L*": 71, "a*": -3, "b*": 0, "C*": 3}, "sunlight_absorbed_by_an_opaque_piece_percent": 57, "daylight_through_a_10_nm_film_percent": 27, "width_of_hyperbolic_range_eV": 0.02, "absorption_of_a_small_sphere_in_water_um2_per_um3": {"400 to 700 nm": 11, "700 to 1350 nm": 4.7}, "mean_interband_ε2_from_800_to_2500_nm": 12}, "structure": {"cell": {"a": 8.249, "b": 9.362, "c": 14.516}, "sites": [["Ba", "8f", 0.25, 0.25, 0.25], ["Ca", "8h", 0, 0.2417, 0], ["Cu", "8i", 0, 0, 0.3405], ["Ge", "8i", 0, 0, 0.1623], ["Si", "16n", 0.2414, 0, 0.4201]], "relaxed_in": "r²SCAN", "starting_structure": "a calculated one from the Open Quantum Materials Database"}, "ground_state": {"method": "r²SCAN", "program": "dft", "energy_above_hull_meV_per_atom": 52, "magnetic_order": "none"}, "notes_on_the_results": {"notes": ["The free electrons' plasma energy is 1.59 eV (2.3 along a, 1.1 along b and 1.0 along c). The plasmon is given for light polarised along a, where the crystal conducts best. That polarisation's ε₁ first rises through zero at 0.49 eV, but with an ε₂ of 14 that is too damped to count as a plasmon. The lowest zero that is sharp, or has little loss, is the plasmon at 12.11 eV.", "Up to 8 eV, the mean ε₂ of the transitions between bands has local peaks of 17 at 1.1 eV, 17 at 2.3 eV and 15 at 3.3 eV. For light polarised along a, the ε₂ of the transitions between bands is already over 1 at 0.3 eV, the lowest energy that is looked at, so no onset is given. A clear window, in which it stays under 1 just above the plasmon, is looked for only where the plasmon lies under 5 eV.", "At 633 nm, by axis, ε is 11 + 21i along a, 6.6 + 5.5i along b and 14 + 18i along c. Depending on the polarisation, it reflects 49% along a, 27% along b and 47% along c, a contrast of 22 points.", "The absorption of a small sphere of it in water has no strong, clear peak between 0.5 and 5 eV, but rises to 71 μm² per μm³ by 5 eV. The sphere's plasmon needs ε₁ near −3.5 and a small ε₂.", "From 3.32 eV to 6.03 eV, ε₁ is negative for one polarisation and positive for another, and that is the widest of several such stretches. But to count as hyperbolic it has to be larger in size than ε₂ in both, and no such range is 0.05 eV wide. Within that stretch it comes nearest at 3.92 eV, where ε is −2.6 + 11i along a, 4.8 + 9.5i along b and −4.4 + 11i along c."]}, "run_times": {"this_property": ["r²SCAN single point with independent-particle optics (12 atoms, 243 k-points, 161 bands, k·p interpolation between the k-points): 2.7 min on 4 vCPUs (AMD EPYC)."]}}